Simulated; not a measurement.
{"fragment": "Al(CH3CH(CH2)CH3)Cl", "formula": "AlC4H9Cl", "abbreviations": {"CH3CH(CH2)CH3": "isobutyl, C4H9"}, "face": "Al₃Sc(111)", "about": "Part of a network of reactions for the thermal atomic layer deposition of Al3Sc on itself. The slab was cut from the crystal at rev-vdW-DF2's lattice (a = 4.094 Å), and is 7.3 Å thick, with its lowest 50% of atoms held and Al and Sc outermost. In rev-vdW-DF2 it had the lowest surface energy of 9 endings of 5 low-index faces that aren't polar, each in its smallest cell, at chemical potentials midway between those of the film's equilibria with its two neighbouring solids. In rev-vdW-DF2's tests of this slab with Cl, CO and an adatom, a finer k-mesh than the energies' moved an energy of adsorption by up to 0.03 eV (2.3%), a wider cell (where the site was the same) by 0.04 eV (2.8%), and more held layers by 0.11 eV (7.6%), where the percentages are of those energies' mean size.", "method": "Plane-wave PAW DFT. rev-vdW-DF2 made the structures and vibrations, from starts that learned potentials proposed, and r²SCAN+rVV10, optB88-vdW and RPBE are single points on those structures. optB88-vdW is close kin to rev-vdW-DF2, so their agreement shows little, and RPBE has no dispersion, so it binds large fragments too weakly. A star marks what is adsorbed. Each fragment is alone in its cell on a clean face, where a film that grows is crowded and rough. Energies are electronic, with no zero-point energy unless they say so. The slab is Al48Sc16, with its lowest 32 atoms held, in a cell of 1.16 nm² by 27.5 Å, with a dipole correction. Its k-mesh is 2×2 shifted for structures and 3×3 shifted for energies, which are extrapolated from a Gaussian smearing of 0.2 eV. Each energy had a search for lower electronic states. rev-vdW-DF2's also tested for a magnet, and the other methods have spin only where it found one. Free molecules and solids were relaxed in rev-vdW-DF2 too, in cells and meshes of their own, and each method has one cutoff for them and the slab. Atoms count as bonded within 1.22 times the sum of their covalent radii plus 0.1 Å, and hollows of different stacking aren't told apart. Wavenumbers are with the slab held still, so by the reduced mass the stretch of a bond to one of its atoms is too low, by up to about half where that atom is much the lighter.", "search": "The learned potential PET-MAD relaxed 112 starts, which were made by docking it at random sites. It then tried 96 changes to the lowest. Another learned potential relaxed 144 more starts. DFT relaxed 5 of the proposed structures.", "known_errors": ["Against 9 binding energies of H, O and small molecules on Ru, Rh and Ir, derived from measurements, the mean absolute error was 0.33 eV (29% of the mean size) in rev-vdW-DF2, 0.49 (43%) in r²SCAN+rVV10, 0.33 (29%) in optB88-vdW and 0.29 (25%) in RPBE. In rev-vdW-DF2, all of them were too strong. RPBE's error is mostly that of NH₃ and two alkanes, which it binds too weakly or not at all. In rev-vdW-DF2, 7 differences between them of over 0.2 eV (0.61 on average) were 25% off, and 100% had the right sign. So rev-vdW-DF2 missed our pass mark (0.2 eV and 25%, with differences under 50% off and 85% right in sign). Trends between faces are barely tested. No measured case had a halogen, a precursor or a large ligand, or was on Mo or a compound.", "In all 26 whole reactions that were checked against tabulated enthalpies (of metal halides, carbonyls and RuO₄), all four methods put the way from the gaseous precursor to the film too far uphill, by a mean 1.6 to 1.9 eV a molecule (47% to 57% of the mean size). Their spread doesn't show this error, and how it's shared among the steps is unknown.", "A random 75 early fragments were searched again, about three times as hard and from another seed. In rev-vdW-DF2 that found a state over 0.1 eV lower (3% of a mean formation energy) in 6 of them, by at most 0.8 eV. The larger ones among them had had about 50 to 65 starts on PET-MAD, where later ones have 112."], "first_starts_that_became_something_else_on_PET-MAD": {"Al(CH3CH(CH2)CH3)* + Cl*": 3, "AlCl* + CH3CH(CH2)CH3*": 1}, "formation_energy_eV": {"reaction": "Al(solid) + 4 CH4(g) + HCl(g) → Al(CH3CH(CH2)CH3)Cl* + 4 H2(g)", "rev-vdW-DF2": 0.01, "r²SCAN+rVV10": 0.25, "optB88-vdW": -0.21, "RPBE": 1.51, "range": "1.72 eV, 347% of their mean size (0.46 eV without RPBE)", "signs": "differ"}, "in_rev-vdW-DF2": {"bonded": "Al to 2 Al and 1 Sc; Cl to 1 Sc", "bonds_to_the_slab_Å": {"Al1–Al(s)": [2.64, 2.68], "Al1–Sc(s)": [3.0], "Cl15–Sc(s)": [2.63]}, "own_bonds_Å": {"Al1–C2": 1.99, "C2–C5": 1.54, "C5–C7": 1.53, "C5–C11": 1.53, "Al1–Cl15": 2.28}, "bader_charge_e": -0.41, "bader_charges_e": {"Al1": 1.15, "C2": -0.67, "C5": 0.08, "C7": 0.03, "C11": -0.01, "Cl15": -0.83}, "work_function_eV": {"clean": 4.43, "with_it": 4.28}, "d_band_centre_of_the_bonded_atoms_when_clean_eV": 1.95, "largest_move_of_a_slab_atom_Å": 0.23, "wavenumbers_cm-1": "37 48 63 69 88 114 145 161 175 193 249 288 329 348 380 415 618 626 801 877 934 936 992 1045 1138 1147 1177 1293 1300 1318 1358 1383 1422 1437 1444 1459 2797 2844 2897 2926 2937 2941 2977 2990 3004", "poses_and_their_eV_above_it_on_the_structures_mesh": [["Al to 2 Al and 1 Sc; Cl to 1 Sc", 0.0], ["Al to 2 Al and 1 Sc; Cl to 1 Sc", 0.03], ["Al to 2 Al and 1 Sc; Cl to 1 Sc", 0.08]], "structure_Å": "Al1 0.00 0.00 2.02; C2 -1.11 0.30 3.64; H3 -0.94 -0.57 4.31; H4 -0.66 1.16 4.16; C5 -2.62 0.53 3.46; H6 -2.77 1.29 2.67; C7 -3.27 1.08 4.74; H8 -3.15 0.37 5.57; H9 -2.80 2.03 5.04; H10 -4.35 1.26 4.59; C11 -3.34 -0.74 3.01; H12 -3.32 -1.52 3.80; H13 -4.40 -0.55 2.77; H14 -2.83 -1.21 2.14; Cl15 1.95 -1.00 2.66; Sc(s) 2.00 -1.03 0.04; Al(s) -0.90 -1.14 -0.18; Al(s) 0.62 1.55 -0.07"}, "run_times": ["a search for a fragment's poses with the learned potential PET-MAD (79 atoms): 1,009 s on 16 vCPUs (Intel Xeon).", "relaxations with a learned potential, and not DFT (79 atoms): 27 s on one shared H100.", "rev-vdW-DF2 relaxation of a slab, 6 runs (64 to 79 atoms): 17 to 289 s each on 16 vCPUs (AMD EPYC, Intel Xeon).", "rev-vdW-DF2 single point on a slab, with a search for lower electronic states, 3 runs (64 to 79 atoms): 16 to 152 s each on 16 vCPUs (AMD EPYC).", "r²SCAN+rVV10 single point on a slab, with a search for lower electronic states, 2 runs (64 to 79 atoms): 87 to 88 s each on 16 vCPUs (AMD EPYC).", "optB88-vdW single point on a slab, with a search for lower electronic states, 2 runs (64 to 79 atoms): 23 to 79 s each on 16 vCPUs (AMD EPYC, Intel Xeon).", "RPBE single point on a slab, with a search for lower electronic states, 2 runs (64 to 79 atoms): 19 to 40 s each on 16 vCPUs (AMD EPYC).", "rev-vdW-DF2 force constants of an adsorbate by finite differences in the DFT code, 3 runs (79 atoms): 295 to 717 s each on 16 vCPUs (AMD EPYC, Intel Xeon)."]}